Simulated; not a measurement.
{"formula": "InAs", "space_group": "F-43m", "property": "point defect", "of": {"defect": "interstitial Cu"}, "method": {"name": "HSE06 supercell at one k-point, with the atoms relaxed from where r²SCAN+rVV10 left them after a search in PBEsol, and corrected for its size, with r²SCAN+rVV10's changes of energy in a larger supercell of 128 atoms", "program": "VASP 6.6.1, with our DFT code for the band gap and the permittivities, and pydefect 0.10.1 for the correction", "known_error": "Twelve levels of V to Ni in five semiconductors, none an oxide or halide, lay 0.2 eV too near the valence band on average and up to 0.75; those tests had no larger supercell and no relaxation in the hybrid. This method failed a later check on impurities in Ge, which was that check's only host with a gap under 1 eV. It missed 9 of 19 measured levels, and we allowed at most a fifth. With each missed one put at a band edge, it was off by 31% of the gap on average, and a guess of mid-gap by 24%. That leaves out 11 more, which it hadn't settled or hadn't been run for."}, "notes": ["Charges from +3 to −1 were calculated, in a supercell of 54 atoms whose images lie 12.9 Å apart. There, at one mean-value k-point, away from Γ, VASP relaxed 14 defect structures with PBEsol, and then, with r²SCAN+rVV10, the best at each charge that the defect held. A relaxation stops, often at its first step in the second functional, once it is predicted to gain under 4 meV more in the first or 8 meV in the second, and that gain is counted. One that runs out of steps may have up to 50 meV left. The size correction (after Kumagai and Oba) uses a static permittivity of 14.9, from our DFT code's perturbation theory with r²SCAN. That functional gives this crystal a direct gap of only 0.15 eV, so the permittivity is a rough one, from a coarse k-mesh that avoids the points of high symmetry.", "VASP then relaxed the perfect cell and four of the defect's structures in HSE06, on the same lattice but without dispersion forces. The perfect cell's atoms hardly moved. The valence-band top is the perfect cell's highest level, moved by r²SCAN's step from its k-point to the true top, and the gap of 0.4 eV is HSE06's by our DFT code.", "Where Cu has a partly filled d or f shell, its levels are less sure, since its starting structures and spins come from semilocal functionals, and a hybrid too can misplace such a shell.", "A shallow level's depth isn't the hybrid's own, since the model takes its mass and permittivity from the study in r²SCAN."], "caution": "Some of these results are doubtful; see the notes after them.", "values": {"host_band_gap_eV": 0.43, "stable_charges": [1, 0], "transition_levels": [{"charges": "+1/0", "above_valence_band_eV": 0.43, "below_conduction_band_eV": 0.0, "kind": "shallow donor"}]}, "structure": {"cell": {"a": 6.082}, "sites": [["In", "4a", 0, 0, 0], ["As", "4c", 0.25, 0.25, 0.25]], "relaxed_in": "r²SCAN+rVV10", "starting_structure": "a measured one from the Crystallography Open Database"}, "ground_state": {"method": "r²SCAN+rVV10", "program": "our DFT code", "energy_above_hull_meV_per_atom": 0, "magnetic_order": "none"}, "notes_on_the_results": {"notes": ["With r²SCAN+rVV10, VASP also relaxed the states that are stable or nearly so in a larger supercell, of 128 atoms whose images lie 17.2 Å apart, and corrected them likewise. That changed their energies by +0.02 eV at +1. HSE06 wasn't run in that cell, and its energies at those charges are given the same changes.", "As the Fermi level rises through the gap, the defect's charge goes from +1 to 0. (+1/0) is shallow: no deeper state of its electron was found, and a hydrogen-like model with a calculated band mass of 0.046 free-electron masses binds it by under 0.01 eV. No negative state was found to be stable in the gap.", "Counting from the valence-band top, the study from r²SCAN+rVV10's energies, in the same gap, has (+1/0) shallow, under 0.01 eV from the conduction-band bottom by a hydrogen-like model.", "At a charge of +1, it has 3 As at 2.48 Å and 3 In at 2.75 to 2.78 Å.", "In HSE06 some of the charge is in a band at a charge of 0, so that state is left out.", "The defect's own relaxation in HSE06 gained 0.01 eV at +1 and 0.02 eV at −1.", "These further numbers aren't settled. A state at a charge of 0 isn't counted, since some of the charge is in a band. If it is counted, then by HSE06's own states, at +1, 0 and −1, (+1/0) lies 1.17 eV inside the conduction band. The energy of so spread an electron depends on the cell. At its one k-point, the perfect crystal's lowest empty level lies 1.58 eV above the conduction-band bottom, and the electron gains up to 0.09 eV by exchange with itself.", "Only its likeliest places were calculated, so a lower one may have been missed. With so narrow a gap in r²SCAN the bands are far from parabolic, so the band mass is rough, and so is a shallow level's depth. Only the nearest neighbours are listed, so longer bonds may be left out.", "The functionals r²SCAN+rVV10, HSE06 and DD-RSH-CAM agree that this defect can turn positive (a donor level), and that it is stable at a charge of +1 and 0. A level counts here however deep it is, and needn't dope the crystal. The one level that can be compared is (+1/0): r²SCAN+rVV10, HSE06 and DD-RSH-CAM make it shallow by the same hydrogen-like model, and differ by 2% of the gap. These results aren't independent: each hybrid starts from r²SCAN+rVV10's structures and spins and tries no other charge, and r²SCAN+rVV10 takes HSE06's band edges.", "Across a series of dopants between the atoms in this crystal, r²SCAN+rVV10 and HSE06 only partly agree on the trend of the levels that both give as values. Among 6 dopants, 15 pairs of those levels have the same charges and lie at least 5% of the gap apart in some functional, and both put 11 of these pairs in the same order. That leaves out any level that one of them doesn't settle, on which they may agree less. On whether a dopant can turn positive, negative, both or neither anywhere in the gap, they agree for 11 of the 11 whose stable charges both give. DD-RSH-CAM has too few of those levels to be compared.", "The remaining notes are on the crystal's structure and ground state.", "In r²SCAN+rVV10, a gap as narrow as this crystal's is often half the real one, or less."]}, "run_times": {"this_property": ["Our DFT code, r²SCAN single point, 2 runs (2 atoms): 2 s (6×6×6 k-mesh) and 6 s (9×9×9 k-mesh) on 4 vCPUs (AMD EPYC 9R45).", "Our DFT code, r²SCAN single point with band energies, 4 runs (2 atoms, 7×7×7 k-mesh): from 3 s (bands at 2 k-points) to 5 s (bands at 4 k-points) on 4 vCPUs, summing to 16 s.", "Our DFT code, HSE06 single point with band energies, 2 runs (2 atoms, 7×7×7 k-mesh): 5 s (bands at 1 k-point) and 17 s (bands at 2 k-points) on 16 vCPUs (AMD EPYC).", "Our DFT code, r²SCAN DFPT permittivity and Born charges with their ground state (2 atoms, 5×5×5 k-mesh): 16 s on 4 vCPUs (Intel Xeon Platinum 8488C).", "Our DFT code, r²SCAN DFPT Γ-point phonons with their ground state (2 atoms, 5×5×5 k-mesh): 31 s on 4 vCPUs (Intel Xeon Platinum 8259CL).", "pydefect, finite-size charge corrections, 19 runs: 2 to 4 s each on 4 vCPUs (AMD EPYC), summing to 56 s.", "Its runs, timed or not, include those on the perfect crystal, and the semilocal search for the defect's structures."]}}